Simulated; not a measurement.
{"fragment": "PF3", "formula": "PF3", "covered_by": "PF3*, 3 in the cell, or 3.0 a nm²", "face": "Rh(111)", "about": "Part of a network of reactions for the thermal atomic layer deposition of Rh on itself. The slab was cut from the crystal at rev-vdW-DF2's lattice (a = 3.811 Å), and is 6.6 Å thick, with its lowest 50% of atoms held. In rev-vdW-DF2's tests of this slab with Cl, CO and an adatom, a finer k-mesh than the energies' moved an energy of adsorption by up to 0.01 eV (0.6%), a wider cell (where the site was the same) by 0.04 eV (2.1%), and more held layers by 0.06 eV (3.0%), where the percentages are of those energies' mean size. The clean slab has no moment in rev-vdW-DF2, but r²SCAN+rVV10 has a magnetic state that is 3 meV an atom lower, which isn't used.", "method": "Plane-wave PAW DFT in our DFT code. rev-vdW-DF2 made the structures and vibrations, from starts that learned potentials proposed, and r²SCAN+rVV10, optB88-vdW and RPBE are single points on those structures. optB88-vdW is close kin to rev-vdW-DF2, so their agreement shows little. RPBE has no dispersion, so it binds large fragments too weakly, to the slab and to each other. A star marks what is adsorbed. Energies are electronic, with no zero-point energy unless they say so. PET-MAD ran with D3 dispersion. The slab is Rh64, with its lowest 32 atoms held, in a cell of 1.01 nm² by 22.5 Å, with a dipole correction. Its k-mesh is 2×2 shifted for structures and 3×3 shifted for energies, which are extrapolated from a Gaussian smearing of 0.2 eV. Each energy had a search for lower electronic states. rev-vdW-DF2's also tested for a magnet, and the other methods have spin only where it found one. In a bond or a structure the slab's atoms are marked (s) and the layer's (l), and z is from the slab's highest atom under the layer alone. Atoms count as bonded within 1.22 times the sum of their covalent radii plus 0.1 Å, and hollows of different stacking aren't told apart. Wavenumbers are with the slab held still, so by the reduced mass the stretch of a bond to one of its atoms is too low, by up to about half where that atom is much the lighter. The layer is held still too, so the stretch of a heavy atom's bond to one of its light atoms can be several times too low. The layer's copies are spectators, and whatever the equation names is added to them. Every structure has that same count, which stay whole on the slab but are arranged anew, and its energy is taken against the layer alone, as its own search arranged it, which needn't be the lowest way. What is added can squeeze the spectators into the rest of a small cell, which can cost more than on a wide face at this coverage. Only a metal atom that is added, bare or in a complex, may bond to spectators, and not if one of its ligands is their like. Any other bond to one counts as another species, and so as another step. Whether such a layer would form, or last at a process's temperature, isn't tested here.", "the_layer_alone_in_rev-vdW-DF2": {"copies_by_their_bonds": {"P to 1 Rh": 3}}, "known_errors": ["Against 9 binding energies of H, O and small molecules on Ru, Rh and Ir, derived from measurements, the mean absolute error was 0.33 eV (29% of the mean size) in rev-vdW-DF2, 0.49 (43%) in r²SCAN+rVV10, 0.33 (29%) in optB88-vdW and 0.29 (25%) in RPBE. In rev-vdW-DF2, all of them were too strong. RPBE's error is mostly that of NH₃ and two alkanes, which it binds too weakly or not at all. In rev-vdW-DF2, 7 differences between them of over 0.2 eV (0.61 on average) were 25% off, and 100% had the right sign. So rev-vdW-DF2 missed our pass mark (0.2 eV and 25%, with differences under 50% off and 85% right in sign). Trends between faces are barely tested. No measured case had a halogen, a precursor or a large ligand, or was on Mo or a compound.", "That check is of clean faces. Among spectators only two values were checked, water's binding among O on Ru and CO's barrier to burning among O on Rh (with 0.44 of a layer, against the measured 0.5), and the mean absolute error was 0.18 eV (20% of the mean size) in rev-vdW-DF2, 0.33 (37%) in r²SCAN+rVV10, 0.18 (21%) in optB88-vdW and 0.27 (30%) in RPBE. These are too few for a pass.", "A lower arrangement may exist. A fragment that is no step's reactant has seldom had such a start.", "Of 161 random states and tops on covered faces, a search twice as long from another seed found one lower by over 0.1 eV for 29 (18%), by 1.12 eV at most, and only a higher one for 25. It found one for 1 of the 2 that had none.", "In 14 random cases with no spin in the narrower cells, VASP's r²SCAN+rVV10 gave the saddles' heights over their two ends within 0.008 eV of this program's on average (1.0% of their mean size), and 0.04 eV at worst."], "search": "The learned potential PET-MAD relaxed 56 starts, and then 32 changes to the lowest. Some were set aside, as it broke up (3 starts). Another learned potential relaxed the lowest again. DFT relaxed 5 of the proposed structures.", "reaction": "PF3(g) → PF3*", "its_energy_eV": {"covered": {"rev-vdW-DF2": -1.91, "r²SCAN+rVV10": -2.38, "optB88-vdW": -1.96, "RPBE": -1.17, "range": "1.21 eV, 65% of their mean size (0.47 eV without RPBE)", "signs": "agree"}, "clean": {"rev-vdW-DF2": -1.81, "r²SCAN+rVV10": -2.28, "optB88-vdW": -1.81, "RPBE": -1.2}}, "rise_from_the_clean_face_eV": {"rev-vdW-DF2": -0.1, "r²SCAN+rVV10": -0.11, "optB88-vdW": -0.15, "RPBE": 0.03, "range": "0.18 eV, of values near zero (0.05 eV without RPBE)", "signs": "too near zero to tell"}, "in_rev-vdW-DF2": {"bonded": "P to 1 Rh", "bonded_on_the_clean_face": "P to 1 Rh", "bonds_to_the_slab_Å": {"P2–Rh(s)": [2.14]}, "own_bonds_Å": {"F1–P2": 1.58, "P2–F3": 1.58, "P2–F4": 1.58}, "bader_charge_e": 0.09, "bader_charges_e": {"F1": -0.79, "P2": 2.48, "F3": -0.79, "F4": -0.79}, "work_function_eV": {"the_layer_alone": 5.61, "with_it": 5.62}, "wavenumbers_cm-1": "26 39 40 185 185 208 347 348 494 814 821 822", "to_the_nearest_spectators_Å": ["F1–F(l) 3.52", "F3–P(l) 4.09", "P2–F(l) 4.09"], "structure_Å": "F1 0.00 0.00 2.92; P2 -0.69 1.19 2.14; F3 0.00 2.38 2.91; F4 -2.06 1.19 2.91; Rh(s) -0.68 1.18 0.00; F(l) 0.63 -3.46 2.91; P(l) 2.00 5.85 2.14; F(l) 3.33 1.21 2.91"}, "run_times": ["a search for a fragment's layers with the learned potential PET-MAD (96 atoms): 1,648 s on 16 vCPUs (AMD EPYC).", "anneals by molecular dynamics, and relaxations with a learned potential, and not DFT, 2 runs (76 to 80 atoms): 96 to 101 s each on one shared H100.", "relaxations with a learned potential, and not DFT, 3 runs (76 to 80 atoms): 1 to 2 s each on one shared H100.", "rev-vdW-DF2 relaxation of a slab in our DFT code, 13 runs (76 to 80 atoms): 56 to 202 s each on 16 vCPUs (AMD EPYC, Intel Xeon).", "rev-vdW-DF2 single point on a slab in our DFT code, with a search for lower electronic states, 4 runs (76 to 80 atoms): 48 to 373 s each on 16 vCPUs (AMD EPYC, Intel Xeon).", "a search for a fragment's poses with the learned potential PET-MAD (68 atoms): 585 s on 16 vCPUs (AMD EPYC).", "a search for a fragment's poses among spectators with the learned potential PET-MAD (80 atoms): 339 s on 16 vCPUs (Intel Xeon).", "r²SCAN+rVV10 single point on a slab in our DFT code, with a search for lower electronic states, 2 runs (76 to 80 atoms): 117 to 205 s each on 16 vCPUs (AMD EPYC, Intel Xeon).", "optB88-vdW single point on a slab in our DFT code, with a search for lower electronic states, 2 runs (76 to 80 atoms): 39 to 45 s each on 16 vCPUs (AMD EPYC).", "RPBE single point on a slab in our DFT code, with a search for lower electronic states, 2 runs (76 to 80 atoms): 44 to 80 s each on 16 vCPUs (AMD EPYC, Intel Xeon).", "rev-vdW-DF2 force constants of an adsorbate by finite differences in our DFT code (80 atoms): 547 s on 16 vCPUs (AMD EPYC)."]}